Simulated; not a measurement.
{"formula": "Y2Rh3ZnGa4", "space_group": "P-4m2", "property": "plasma frequency and Fermi velocity", "method": {"name": "r²SCAN", "program": "The DFT code and BoltzTraP2 26.3.1", "known_error": "In our tests on 28 metals, its plasma frequencies missed the measured ones by 13% in the median and were mostly too high, most of all in the magnets Fe and FeSn, at 1.7 and 2.6 times the measured."}, "notes": ["BoltzTraP2 interpolated the bands from 765 irreducible k-points. The sums over the Fermi surface are at 300 K, without spin–orbit coupling. The plasma frequency is Drude's, unscreened. All electrons are taken to have one mean free path λ, which isn't calculated. Correlations that make electrons heavier are left out."], "values": {"plasma_frequency_eV": 4.6, "rms_fermi_velocity_1e5_m_per_s": 5.07, "resistivity_times_mean_free_path_1e-16_ohm_m2": 12.3, "lowest_plasma_frequency_eV": 2.89, "highest_plasma_frequency_eV": 5.24, "resistivity_times_mean_free_path_along_best_axis_1e-16_ohm_m2": 9.4, "resistivity_times_mean_free_path_along_worst_axis_1e-16_ohm_m2": 31.4}, "structure": {"cell": {"a": 4.006, "c": 11.041}, "sites": [["Y", "2g", 0, 0.5, 0.2576], ["Rh", "1a", 0, 0, 0], ["Rh", "2g", 0, 0.5, 0.6374], ["Zn", "1b", 0.5, 0.5, 0], ["Ga", "1c", 0.5, 0.5, 0.5], ["Ga", "1d", 0, 0, 0.5], ["Ga", "2g", 0, 0.5, 0.8625]], "relaxed_in": "r²SCAN", "starting_structure": "a calculated one from the Alexandria database"}, "ground_state": {"method": "r²SCAN", "program": "dft", "energy_above_hull_meV_per_atom": 78, "magnetic_order": "none"}, "notes_on_the_results": {"notes": ["The plasma frequency is 5.24 eV in the ab plane and 2.89 along c, with a root mean square of 4.60. On their own k-mesh, these sums have 0.56 states per eV and atom at the Fermi level.", "The resistivity times λ is 9.40 × 10⁻¹⁶ Ω m² in the ab plane and 31.4 along c, with a harmonic mean of 12.3."]}, "run_times": {"this_property": ["r²SCAN single point with band energies (10 atoms, 256 k-points, bands at 50 k-points): 22 s on 4 vCPUs (AMD EPYC).", "r²SCAN single point with band energies, 6 runs (10 atoms, 256 k-points): from 9 s (bands at 126 k-points) to 27 s (bands at 765 k-points) on 16 vCPUs (AMD EPYC), summing to 1.9 min.", "BoltzTraP2, band interpolation and Boltzmann transport, 4 runs (10 atoms, 9 bands): from 4 s (288 irreducible k-points) to 7 s (765 irreducible k-points) on 4 vCPUs (AMD EPYC), summing to 21 s.", "Together these used 33 vCPU-minutes."]}}